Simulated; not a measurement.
{"formula": "SrCdSbH", "space_group": "P3m1", "property": "relaxed structure and formation energy", "method": {"name": "r²SCAN", "program": "dft", "known_error": "On compounds other than oxides and halides in our tests, it missed measured formation enthalpies by 0.06 eV per atom and volumes by 1.6% on average. Its competing phases and elements may have used any of our builds. Put on one zero, their energies agreed within 0.13 meV per atom in nine of ten, but about one magnetic run in fifty ended in another state."}, "notes": ["A learned potential took the relaxation's first steps, and DFT finished it. No distortion of lower symmetry was looked for, except any that an order of spins or orbitals brings, so the crystal may be unstable against one.", "The values with spin–orbit coupling rest on a further run, with no atom moved. All the others leave it out.", "The hull is built from a list of measured and predicted phases of these elements, in the same method. Most of those were relaxed by a learned potential and then loosely by DFT, which in a few left the potential's cell as it was.", "The formation energy leaves out zero-point energy, which matters with so much hydrogen.", "The formation energy is relative to fcc Sr (ferromagnetic in r²SCAN, unlike the real metal; the moments lower that metal by about 8 meV per Sr atom), hcp Cd, rhombohedral Sb and H₂ molecules.", "The gap in r²SCAN is typically 20 to 30% too narrow, by our tests.", "With spin–orbit coupling a gap in r²SCAN is usually too narrow, so it needn't be nearer the real one than the gap without."], "structure": {"cell": {"a": 4.659, "c": 5.134}, "sites": [["Sr", "1a", 0, 0, 0], ["Cd", "1b", "1/3", "2/3", 0.429], ["Sb", "1c", "2/3", "1/3", 0.5834], ["H", "1b", "1/3", "2/3", 0.0621]], "relaxed_in": "r²SCAN", "before_relaxation": {"source": "a calculated one, made by putting other elements into a structure from the Materials Project or the Crystallography Open Database and relaxing it with the learned potential PET-OMat", "space_group": "P3m1", "cell": {"a": 4.697, "c": 5.128}, "sites": [["Sr", "1a", 0, 0, 0], ["Cd", "1b", "1/3", "2/3", 0.4282], ["Sb", "1c", "2/3", "1/3", 0.5908], ["H", "1b", "1/3", "2/3", 0.0569]]}}, "values": {"formation_energy_eV_per_atom": -0.661, "energy_above_hull_meV_per_atom": 13, "cohesive_energy_eV_per_atom": 2.6, "band_gap_eV": 1.55, "gap_is_direct": false, "least_direct_gap_eV": 1.66, "density_g_per_cm3": 5.55, "volume_Å3_per_atom": 24.13, "magnetic_order": "none", "formation_energy_with_spin_orbit_eV_per_atom": -0.661, "band_gap_with_spin_orbit_eV": 1.35, "least_direct_gap_with_spin_orbit_eV": 1.47, "dimensions_of_bonding": 3, "is_polar": true, "nearest_neighbours_Å": {"Cd–H": 1.88, "Sr–H": 2.71, "Cd–Sb": 2.8}, "neighbours": {"Sr": "3 H at 2.71 Å, 3 Sb at 3.44 Å and 3 Cd at 3.48 Å [SrH₃ trigonal plane; 3 more Sb at 4.03 Å]", "Cd": "1 H at 1.88 Å, 3 Sb at 2.80 Å and 3 Sr at 3.48 Å", "Sb": "3 Cd at 2.80 Å and 3 Sr at 3.44 Å [3 more Sr at 4.03 Å]", "H": "1 Cd at 1.88 Å and 3 Sr at 2.71 Å"}, "lowest_mixture_of_other_formulas": [{"formula": "SrCd2Sb2", "space_group": "P-3m1", "share_of_atoms": 0.625, "formation_energy_eV_per_atom": -0.654, "structure_is_from": "the Materials Project"}, {"formula": "SrH2", "space_group": "Pnma", "share_of_atoms": 0.375, "formation_energy_eV_per_atom": -0.661, "structure_is_from": "the Materials Project"}], "energy_above_that_mixture_meV_per_atom": -4}, "notes_on_the_results": {"notes": ["Through its 3 H, Sr shares corners with 6 Sr (Sr–H–Sr 119°). That count leaves out Cd and Sb.", "The crystal lies 13 meV per atom above another structure of this formula, one from Alexandria in space group R-3m. That structure has a formation energy of −0.674 eV per atom and 25.5 Å³ per atom, and is listed with 8 atoms in its primitive cell. On its own mesh of k-points, that structure's gap is 1.1 eV in r²SCAN.", "No moments survive from a start with parallel spins.", "The band gap is indirect, from A to a point near k = (0.44, 0, 0.18). The least direct gap lies at A. Here k is in the reciprocal axes of the conventional cell."]}, "run_times": {"relaxation_and_ground_state": ["r²SCAN single point, 3 runs (4 atoms): from 6 s (72 k-points) to 12 s (5×5×5 k-mesh, spin-polarised) on 4 vCPUs (Intel Xeon), summing to 27 s.", "r²SCAN relaxation (4 atoms, 5×5×5 k-mesh, 5 steps): 12 s on 4 vCPUs (Intel Xeon Platinum 8175M).", "r²SCAN single point with band energies, 2 runs (4 atoms, 5×5×5 k-mesh): 4 s (bands at 26 k-points) and 7 s (bands at 87 k-points) on 4 vCPUs.", "r²SCAN+SOC single point with band energies, 2 runs (4 atoms, 72 k-points): 11 s (bands at 7 k-points) and 14 s (with a search for the band edges over many further k-points) on 4 vCPUs (Intel Xeon).", "Together these used 5.0 vCPU-minutes."]}}